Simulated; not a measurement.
{"series": "Ions by the loss of X from SbBrX, in the gas", "what_changes": "the ligand X", "about": "These values are gathered from the members' own records, and the series may have further members that aren't given here. A pair of members is compared in the methods that have both. The methods disagree on it if two put it in opposite orders, each by more than any stated margin, and it's otherwise too close to tell if one is within that margin. Signs are counted likewise. A percentage is null where the mean size is within the margin. Agreement between methods doesn't show that they're right.", "quantities": [{"quantity": "the threshold at 0 K of dissociative attachment, with the electron on what is lost, in eV", "methods_and_checks": ["A threshold is the least energy that an electron has to bring for the parts at rest, with no barrier or resonance calculated, and a negative one means that the step gives out energy. Single points in PySCF, in a triple-zeta basis with diffuse functions (quadruple zeta for CCSD(T)), on ωB97X-D3(BJ) structures, with a shared spin–orbit shift and, unless the value is vertical, zero-point energy. A member may never have been made. Each ion has the lowest form that any start reached. Other isomers weren't searched for, and may lie lower. Thresholds of attachment aren't checked against measurements."], "members": [{"member": "e⁻ + SbHBr → SbBr + H⁻ (X = H)", "ωB97M-V": 1.75, "PBE0-D3(BJ)": 1.85, "r²SCAN-D4": 1.79, "B2GP-PLYP-D3(BJ)": 1.9, "CCSD(T)": 1.75}, {"member": "e⁻ + SbFBr → SbBr + F⁻ (X = F)", "ωB97M-V": 0.97, "PBE0-D3(BJ)": 0.99, "r²SCAN-D4": 1.06, "B2GP-PLYP-D3(BJ)": 0.92, "CCSD(T)": 0.96}, {"member": "e⁻ + SbClBr → SbBr + Cl⁻ (X = Cl)", "ωB97M-V": -0.39, "PBE0-D3(BJ)": -0.3, "r²SCAN-D4": -0.33, "B2GP-PLYP-D3(BJ)": -0.37, "CCSD(T)": -0.41}, {"member": "e⁻ + SbBr2 → SbBr + Br⁻ (X = Br)", "ωB97M-V": -0.64, "PBE0-D3(BJ)": -0.54, "r²SCAN-D4": -0.58, "B2GP-PLYP-D3(BJ)": -0.58, "CCSD(T)": -0.69}], "agreement": {"margin": 0.05, "all methods": {"on_each_member's_sign": {"agree": 4, "disagree": 0}, "on_each_pair's_order": {"agree": 6, "disagree": 0}}, "PBE0-D3(BJ) against ωB97M-V": {"on_each_member's_sign": {"agree": 4, "disagree": 0}, "on_each_pair's_order": {"agree": 6, "disagree": 0}, "mean_difference": 0.0775, "mean_absolute_difference_as_percent_of_the_mean_size": 8.3, "mean_absolute_difference_in_changes_between_members_as_percent_of_their_mean_size": 2.9}, "r²SCAN-D4 against ωB97M-V": {"on_each_member's_sign": {"agree": 4, "disagree": 0}, "on_each_pair's_order": {"agree": 6, "disagree": 0}, "mean_difference": 0.0625, "mean_absolute_difference_as_percent_of_the_mean_size": 6.7, "mean_absolute_difference_in_changes_between_members_as_percent_of_their_mean_size": 1.8}, "B2GP-PLYP-D3(BJ) against ωB97M-V": {"on_each_member's_sign": {"agree": 4, "disagree": 0}, "on_each_pair's_order": {"agree": 6, "disagree": 0}, "mean_difference": 0.045, "mean_absolute_difference_as_percent_of_the_mean_size": 7.5, "mean_absolute_difference_in_changes_between_members_as_percent_of_their_mean_size": 7.5}, "CCSD(T) against ωB97M-V": {"on_each_member's_sign": {"agree": 4, "disagree": 0}, "on_each_pair's_order": {"agree": 6, "disagree": 0}, "mean_difference": -0.02, "mean_absolute_difference_as_percent_of_the_mean_size": 2.1, "mean_absolute_difference_in_changes_between_members_as_percent_of_their_mean_size": 1.9}}}, {"quantity": "the threshold at 0 K of dissociative ionisation, in eV", "methods_and_checks": ["A threshold is the least energy that an electron has to bring for the parts at rest, with no barrier or resonance calculated, and a negative one means that the step gives out energy. Single points in PySCF, in a triple-zeta basis with diffuse functions (quadruple zeta for CCSD(T)), on ωB97X-D3(BJ) structures, with a shared spin–orbit shift and, unless the value is vertical, zero-point energy. A member may never have been made. Each ion has the lowest form that any start reached. Other isomers weren't searched for, and may lie lower. The check that follows covers only the members that are marked as within it. On 16 measured thresholds of dissociative ionisation (of halomethanes, three hydrides and three carbonyls), ωB97M-V is off by a mean of 0.25 eV (2.1%), which passes the limit of 3% that was set beforehand, as do its trends."], "members": [{"member": "e⁻ + SbHBr → SbBr⁺ + H + 2 e⁻ (X = H)", "ωB97M-V": 10.73, "PBE0-D3(BJ)": 10.69, "r²SCAN-D4": 10.77, "B2GP-PLYP-D3(BJ)": 10.59, "CCSD(T)": 10.7}, {"member": "e⁻ + SbFBr → SbBr⁺ + F + 2 e⁻ (X = F)", "ωB97M-V": 12.53, "PBE0-D3(BJ)": 12.46, "r²SCAN-D4": 12.65, "B2GP-PLYP-D3(BJ)": 12.46, "CCSD(T)": 12.54}, {"member": "e⁻ + SbClBr → SbBr⁺ + Cl + 2 e⁻ (X = Cl)", "ωB97M-V": 11.41, "PBE0-D3(BJ)": 11.47, "r²SCAN-D4": 11.54, "B2GP-PLYP-D3(BJ)": 11.32, "CCSD(T)": 11.34}, {"member": "e⁻ + SbBr2 → SbBr⁺ + Br + 2 e⁻ (X = Br)", "ωB97M-V": 10.8, "PBE0-D3(BJ)": 10.98, "r²SCAN-D4": 11.05, "B2GP-PLYP-D3(BJ)": 10.83, "CCSD(T)": 10.8}], "agreement": {"margin": 0.05, "all methods": {"on_each_member's_sign": {"agree": 4, "disagree": 0}, "on_each_pair's_order": {"agree": 6, "disagree": 0}}, "PBE0-D3(BJ) against ωB97M-V": {"on_each_member's_sign": {"agree": 4, "disagree": 0}, "on_each_pair's_order": {"agree": 6, "disagree": 0}, "mean_difference": 0.0325, "mean_absolute_difference_as_percent_of_the_mean_size": 0.8, "mean_absolute_difference_in_changes_between_members_as_percent_of_their_mean_size": 14.1}, "r²SCAN-D4 against ωB97M-V": {"on_each_member's_sign": {"agree": 4, "disagree": 0}, "on_each_pair's_order": {"agree": 6, "disagree": 0}, "mean_difference": 0.135, "mean_absolute_difference_as_percent_of_the_mean_size": 1.2, "mean_absolute_difference_in_changes_between_members_as_percent_of_their_mean_size": 10.6}, "B2GP-PLYP-D3(BJ) against ωB97M-V": {"on_each_member's_sign": {"agree": 4, "disagree": 0}, "on_each_pair's_order": {"agree": 6, "disagree": 0}, "mean_difference": -0.0675, "mean_absolute_difference_as_percent_of_the_mean_size": 0.7, "mean_absolute_difference_in_changes_between_members_as_percent_of_their_mean_size": 8.8}, "CCSD(T) against ωB97M-V": {"on_each_member's_sign": {"agree": 4, "disagree": 0}, "on_each_pair's_order": {"agree": 6, "disagree": 0}, "mean_difference": -0.0225, "mean_absolute_difference_as_percent_of_the_mean_size": 0.2, "mean_absolute_difference_in_changes_between_members_as_percent_of_their_mean_size": 4.5}}}, {"quantity": "the threshold at 0 K of dissociative attachment, with the electron on what remains, in eV", "methods_and_checks": ["A threshold is the least energy that an electron has to bring for the parts at rest, with no barrier or resonance calculated, and a negative one means that the step gives out energy. Single points in PySCF, in a triple-zeta basis with diffuse functions (quadruple zeta for CCSD(T)), on ωB97X-D3(BJ) structures, with a shared spin–orbit shift and, unless the value is vertical, zero-point energy. A member may never have been made. Each ion has the lowest form that any start reached. Other isomers weren't searched for, and may lie lower. Thresholds of attachment aren't checked against measurements."], "members": [{"member": "e⁻ + SbHBr → SbBr⁻ + H (X = H)", "ωB97M-V": 0.89, "PBE0-D3(BJ)": 0.89, "r²SCAN-D4": 0.96, "B2GP-PLYP-D3(BJ)": 0.89, "CCSD(T)": 0.88}, {"member": "e⁻ + SbFBr → SbBr⁻ + F (X = F)", "ωB97M-V": 2.69, "PBE0-D3(BJ)": 2.66, "r²SCAN-D4": 2.83, "B2GP-PLYP-D3(BJ)": 2.75, "CCSD(T)": 2.72}, {"member": "e⁻ + SbClBr → SbBr⁻ + Cl (X = Cl)", "ωB97M-V": 1.58, "PBE0-D3(BJ)": 1.67, "r²SCAN-D4": 1.73, "B2GP-PLYP-D3(BJ)": 1.61, "CCSD(T)": 1.53}, {"member": "e⁻ + SbBr2 → SbBr⁻ + Br (X = Br)", "ωB97M-V": 0.97, "PBE0-D3(BJ)": 1.18, "r²SCAN-D4": 1.24, "B2GP-PLYP-D3(BJ)": 1.13, "CCSD(T)": 0.99}], "agreement": {"margin": 0.05, "all methods": {"on_each_member's_sign": {"agree": 4, "disagree": 0}, "on_each_pair's_order": {"agree": 6, "disagree": 0}}, "PBE0-D3(BJ) against ωB97M-V": {"on_each_member's_sign": {"agree": 4, "disagree": 0}, "on_each_pair's_order": {"agree": 6, "disagree": 0}, "mean_difference": 0.0675, "mean_absolute_difference_as_percent_of_the_mean_size": 5.4, "mean_absolute_difference_in_changes_between_members_as_percent_of_their_mean_size": 13.5}, "r²SCAN-D4 against ωB97M-V": {"on_each_member's_sign": {"agree": 4, "disagree": 0}, "on_each_pair's_order": {"agree": 6, "disagree": 0}, "mean_difference": 0.158, "mean_absolute_difference_as_percent_of_the_mean_size": 10.3, "mean_absolute_difference_in_changes_between_members_as_percent_of_their_mean_size": 10.1}, "B2GP-PLYP-D3(BJ) against ωB97M-V": {"on_each_member's_sign": {"agree": 4, "disagree": 0}, "on_each_pair's_order": {"agree": 6, "disagree": 0}, "mean_difference": 0.0625, "mean_absolute_difference_as_percent_of_the_mean_size": 4.1, "mean_absolute_difference_in_changes_between_members_as_percent_of_their_mean_size": 8.5}, "CCSD(T) against ωB97M-V": {"on_each_member's_sign": {"agree": 4, "disagree": 0}, "on_each_pair's_order": {"agree": 6, "disagree": 0}, "mean_difference": -0.0025, "mean_absolute_difference_as_percent_of_the_mean_size": 1.8, "mean_absolute_difference_in_changes_between_members_as_percent_of_their_mean_size": 4.5}}}]}